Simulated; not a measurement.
{"stack_from_the_bottom_up": "Rh(111) | 4 atomic planes of rock-salt TaN(001) | Rh(111)", "subject": "The electrical resistance and the adhesion of a thin crystalline layer between two conductors, as at the floor of a via in a chip's wiring.", "series": ["Conductors on both sides of 4 atomic planes of rock-salt TaN(001) (what changes is the conductor, and with it the match of the lattices)", "Liners between two crystals of Rh(111) (what changes is the liner, which is one sheet, a film of about 1 nm, or a few such films)"], "method": {"structure": "Plane-wave PAW r²SCAN in our DFT code, at 0 K, with a smooth cutoff centred on 510 eV and no spin–orbit coupling. The slab has 230 atoms and 95 Å², with vacuum beyond it and a dipole correction. Its crystals share one plane lattice, at which each bulk was relaxed along the normal. Each lead's outer planes keep that bulk's spacing, and the upper ones move as one block. The rest was relaxed with 10 k-points in the plane and 0.2 eV of Gaussian smearing, without spin.", "search": "The learned potentials PET-MAD-XS and PET-MAD proposed forms, in 360 relaxations and short anneals. Those varied each crystal's translation and twin, and the number of each lead's atoms at its face (by whole formula units), which come from or go to its bulk. 2 of 2 independent searches ended within 0.01 J/m² of PET-MAD's lowest. r²SCAN relaxed 4 forms, and the lowest that kept both leads' crystals whole is given, whose start PET-MAD had put 0.02 J/m² over its own. The faces, their terminations and orientation, and the repeat were chosen, and not searched. The interfaces were kept sharp, so mixing and reaction weren't tried.", "resistance": "Landauer transmission at zero bias between two semi-infinite perfect crystals, from plane-wave PAW DFT in our DFT code, in r²SCAN, PBEsol and LAK (the meta-GGA of Lebeda, Aschebrock and Kümmel), all on one structure. The junction's potential comes from a slab of 380 atoms, with about 15 Å or more of each crystal, k-points that span 38 Å or more, a Gaussian smearing of 0.1 eV and no search for lower electronic states. Each crystal's potential comes from a bulk run of its own. The plane waves fade out smoothly around 510 eV in r²SCAN, 480 eV in PBEsol and 570 eV in LAK. The conductance per area, G, is averaged over the electrons' energies at 300 K, with the atoms at rest, and is summed over 52 inequivalent k-points in r²SCAN, on a fixed mesh of 10×10. With G₁ and G₂ the perfect crystals' ballistic conductances, the specific resistance is 1/G − (1/G₁ + 1/G₂)/2, a formula that takes the arriving electrons' directions to be randomised. 1 fΩ m² is 10⁻¹⁵ Ω m².", "adhesion": "The work of adhesion parts two materials. A bare lead is left with a perfect, pure face, for which any atoms come from or go to its bulk, and a film stays on its other side. The stack has the same layers from both ends, so only its upper side was parted. Each half keeps the stack's plane lattice, and was shaken and relaxed by r²SCAN, with no search for reconstructions. The energies are single points with 20 k-points and 0.15 eV of smearing, extrapolated to none, each with a search for lower electronic states, which tries other magnetic orders in r²SCAN only. PBEsol and RPBE use r²SCAN's structures, scaled evenly to their own mean volume of the two leads."}, "checks_and_errors": {"resistance": "This method missed its lab check. On sharp joins of 27 pairs of elemental metals, the main method differed from the resistances measured in cold, mostly sputtered multilayers by a factor of 1.8 on average, with 16 too high, and several off by over threefold. A magnet counted by a quarter of the sum of its two spins' resistances. Without the 4 pairs that mix most in those samples the mean factor was 1.6. Where two pairs' measurements differ by over 75%, it ordered them rightly 83% of the time. Through a layer of h-BN it was many orders of magnitude under the one measurement, whose transferred sheet may not have been in clean contact. We found no usable measurement for a conducting liner, a residue or a compound's join. As a second code, SIESTA with TBtrans repeated 88 of our smaller junctions in PBEsol, on the same structures and by the same formula. Of those, 53 had a liner or residue, and 81 were drawn at random. It gave no result on 2 more. It hadn't finished 2 more. Our DFT code's whole resistance differed from SIESTA's by a median 1.9%, and by at most 17%.", "adhesion": "Works of adhesion missed our lab check, on 12 similar pairs, nearly all with Cu. Clean cells at 0 K differed from the measurements, most of which were made hot, by 99% of their size on average (10 too high).", "our_tests_of_these_stacks": "In 12 stacks, longer leads with refined k-points moved the resistance by under 4%, but by 9% through graphene. In eight, denser k-points moved the work by under 1%. Relaxing 4 Å more of each lead moved the work by up to 3%, and the resistance by up to 4% in six joins and by 5, 9 and 21% through three crystalline films. In 11 such stacks drawn at random, a search of twice the effort from another seed found a form over 0.01 J/m² lower once, by 0.08 J/m². The match matters more: Mo(001) | TiN(001) | Mo(001) had about three times the resistance and twice the adhesion with Mo[100] along TiN[110], atom for atom, as with their cube axes aligned, at 8:9 cells.", "limits": "The film has no vacancies or grain boundaries, and its atoms are at rest, so it lacks a real film's own resistivity, and its resistance needn't rise with its thickness. A real liner is often amorphous, off its formula or oxidised. A small repeat has no widely spaced misfit dislocations, and fixes the crystals' orientation and strain."}, "layers_in_r²SCAN": {"lower Rh": {"crystal": "fcc", "surface_cells": 15, "principal_strains_in_the_plane_percent": [1.2, -0.2], "strain_along_the_normal_percent": -0.3}, "TaN": {"crystal": "rock salt", "surface_cells": 10, "principal_strains_in_the_plane_percent": [0.3, -2.2], "height_from_its_lowest_atom_to_its_highest_A": 7.6, "mean_and_largest_distance_of_an_atom_from_its_crystal's_site_A": [0.22, 0.5], "least_angle_between_its_closest_rows_of_metal_atoms_and_those_of_the_crystal_below_deg": 4}, "upper Rh": {"crystal": "fcc", "surface_cells": 15, "principal_strains_in_the_plane_percent": [1.2, -0.2], "strain_along_the_normal_percent": -0.3, "least_angle_between_its_closest_rows_of_metal_atoms_and_those_of_the_crystal_below_deg": 4, "orientation": "the lower lead's, turned by 180° about the normal"}, "atoms_added_to_the_lower_and_the_upper_lead's_perfect_face": [0, 0]}, "resistance": {"by_method": {"r²SCAN": {"specific_resistance_fOhm_m2": 5.1, "conductance_per_fOhm_m2": 0.1802, "perfect_crystal's_ballistic_conductance_per_fOhm_m2": 2.21, "percent_of_channels_reflected": 91.8, "change_in_the_resistance_on_every_other_k_point_percent": -2.2}, "PBEsol": {"specific_resistance_fOhm_m2": 4.4, "conductance_per_fOhm_m2": 0.2057, "perfect_crystal's_ballistic_conductance_per_fOhm_m2": 2.19, "percent_of_channels_reflected": 90.6, "change_in_the_resistance_on_every_other_k_point_percent": -4.1}, "LAK": {"specific_resistance_fOhm_m2": 5.53, "conductance_per_fOhm_m2": 0.1674, "perfect_crystal's_ballistic_conductance_per_fOhm_m2": 2.23, "percent_of_channels_reflected": 92.5, "change_in_the_resistance_on_every_other_k_point_percent": 0.7}}, "range_across_methods_as_percent_of_their_mean": 22.4, "what_it_adds_to_a_via_of_10_by_10_nm_in_r²SCAN_ohm": 51.0}, "adhesion": {"TaN | upper Rh": {"work_of_adhesion_J_m2": {"r²SCAN": 4.14, "PBEsol": 4.17, "RPBE": 3.19}, "work_functions_of_the_parted_faces_in_r²SCAN_eV": {"lower half": 2.71, "upper half": 5.12}}}, "other_low_forms": [{"upper_lead's_orientation": "turned by 180° about the normal from the given form's", "r²SCAN_energy_over_the_given_form_J_m2": 0.014, "r²SCAN_specific_resistance_fOhm_m2": 5.25}], "with_copper_for_comparison": {"Cu(111) | 4 atomic planes of rock-salt TaN(001) | Cu(111)": {"specific_resistance_fOhm_m2": {"r²SCAN": 2.49, "PBEsol": 2.24, "LAK": 2.67}, "work_of_adhesion_J_m2": {"r²SCAN": 2.38, "PBEsol": 2.31, "RPBE": 1.22}}}, "bonds_and_charges_in_r²SCAN": {"lower Rh | TaN": {"spacing_of_the_two_first_layers_A": 2.48, "their_ranges_of_heights_A": [0.28, 0.62], "pairs_of_the_two_materials": {"Rh-N": {"shortest_A": 2.55, "within_2.56_A": {"per_nm2": 1.1, "mean_A": 2.55}}, "Rh-Ta": {"shortest_A": 2.37, "within_3.44_A": {"per_nm2": 38.0, "mean_A": 2.86}}}, "atoms_at_the_interface": {"lower Rh": {"Rh": {"atoms": 15, "mean_bader_charge_e": -0.31, "mean_hirshfeld_moment_muB": -0.03}}, "TaN": {"Ta": {"atoms": 10, "mean_bader_charge_e": 2.05, "mean_hirshfeld_moment_muB": 0.01}, "N": {"atoms": 10, "mean_bader_charge_e": -1.69, "mean_hirshfeld_moment_muB": 0.0}}}}, "TaN | upper Rh": {"spacing_of_the_two_first_layers_A": 2.48, "their_ranges_of_heights_A": [0.62, 0.28], "pairs_of_the_two_materials": {"N-Rh": {"shortest_A": 2.55, "within_2.56_A": {"per_nm2": 1.1, "mean_A": 2.55}}, "Ta-Rh": {"shortest_A": 2.37, "within_3.44_A": {"per_nm2": 38.0, "mean_A": 2.86}}}, "atoms_at_the_interface": {"TaN": {"Ta": {"atoms": 10, "mean_bader_charge_e": 2.05, "mean_hirshfeld_moment_muB": 0.01}, "N": {"atoms": 10, "mean_bader_charge_e": -1.69, "mean_hirshfeld_moment_muB": 0.0}}, "upper Rh": {"Rh": {"atoms": 15, "mean_bader_charge_e": -0.31, "mean_hirshfeld_moment_muB": -0.03}}}}, "the leads' deeper relaxed planes": {"lower Rh": {"Rh": {"atoms": 30, "mean_bader_charge_e": 0.0, "mean_hirshfeld_moment_muB": -0.09}}, "upper Rh": {"Rh": {"atoms": 30, "mean_bader_charge_e": 0.0, "mean_hirshfeld_moment_muB": -0.09}}}, "net_bader_charge_e_per_nm2": {"lower Rh": -5.1, "TaN": 10.1, "upper Rh": -5.1}}, "notes": ["r²SCAN found moments of up to 0.4 μB in the stack, 0.4 μB in the lower half and 0.5 μB in the upper half, counting the slab's far faces. The other methods' single points lost them, so those moments may be an artefact of r²SCAN."], "structure": {"about": "The relaxed slab. Its first 30 atoms and its next 30 are perfect crystal, which the lower and the upper lead continue.", "cell_A": [[9.7371, 0.0, 0.0], [0.2485, 9.7323, 0.0], [0.0, 0.0, 43.0]], "atoms_A": [["Rh", 8.142, 6.037, 8.688], ["Rh", 8.857, 8.632, 8.688], ["Rh", 9.324, 1.495, 8.688], ["Rh", 0.302, 4.091, 8.688], ["Rh", 1.018, 6.686, 8.688], ["Rh", 1.733, 9.281, 8.688], ["Rh", 2.2, 2.144, 8.688], ["Rh", 2.915, 4.739, 8.688], ["Rh", 3.631, 7.335, 8.688], ["Rh", 4.098, 0.198, 8.688], ["Rh", 4.813, 2.793, 8.688], ["Rh", 5.528, 5.388, 8.688], ["Rh", 6.244, 7.984, 8.688], ["Rh", 6.711, 0.846, 8.688], ["Rh", 7.426, 3.442, 8.688], ["Rh", 7.743, 7.546, 6.5], ["Rh", 8.21, 0.409, 6.5], ["Rh", 8.925, 3.005, 6.5], ["Rh", 9.64, 5.6, 6.5], ["Rh", 0.619, 8.195, 6.5], ["Rh", 1.086, 1.058, 6.5], ["Rh", 1.801, 3.653, 6.5], ["Rh", 2.516, 6.249, 6.5], ["Rh", 3.232, 8.844, 6.5], ["Rh", 3.699, 1.707, 6.5], ["Rh", 4.414, 4.302, 6.5], ["Rh", 5.13, 6.898, 6.5], ["Rh", 5.845, 9.493, 6.5], ["Rh", 6.312, 2.356, 6.5], ["Rh", 7.027, 4.951, 6.5], ["Rh", 5.4, 0.524, 33.8], ["Rh", 4.933, 7.661, 33.8], ["Rh", 4.218, 5.065, 33.8], ["Rh", 3.503, 2.47, 33.8], ["Rh", 3.036, 9.607, 33.8], ["Rh", 2.32, 7.012, 33.8], ["Rh", 1.605, 4.417, 33.8], ["Rh", 0.889, 1.821, 33.8], ["Rh", 0.423, 8.958, 33.8], ["Rh", 9.444, 6.363, 33.8], ["Rh", 8.729, 3.768, 33.8], ["Rh", 8.013, 1.172, 33.8], ["Rh", 7.547, 8.309, 33.8], ["Rh", 6.831, 5.714, 33.8], ["Rh", 6.116, 3.119, 33.8], ["Rh", 5.001, 2.033, 35.989], ["Rh", 4.535, 9.17, 35.989], ["Rh", 3.819, 6.575, 35.989], ["Rh", 3.104, 3.979, 35.989], ["Rh", 2.388, 1.384, 35.989], ["Rh", 1.921, 8.521, 35.989], ["Rh", 1.206, 5.926, 35.989], ["Rh", 0.491, 3.331, 35.989], ["Rh", 9.512, 0.735, 35.989], ["Rh", 9.045, 7.872, 35.989], ["Rh", 8.33, 5.277, 35.989], ["Rh", 7.615, 2.682, 35.989], ["Rh", 6.899, 0.086, 35.989], ["Rh", 6.432, 7.223, 35.989], ["Rh", 5.717, 4.628, 35.989], ["Rh", 9.339, 1.528, 15.278], ["Rh", 0.246, 4.118, 15.256], ["Rh", 0.944, 6.725, 15.274], ["Rh", 1.687, 9.352, 15.293], ["Rh", 2.188, 2.224, 15.316], ["Rh", 2.912, 4.799, 15.441], ["Rh", 3.59, 7.373, 15.476], ["Rh", 4.07, 0.214, 15.38], ["Rh", 4.835, 2.794, 15.289], ["Rh", 5.579, 5.389, 15.248], ["Rh", 6.283, 7.97, 15.226], ["Rh", 6.704, 0.821, 15.194], ["Rh", 7.408, 3.41, 15.222], ["Rh", 8.151, 6.033, 15.242], ["Rh", 8.897, 8.662, 15.256], ["Rh", 8.935, 3.031, 13.005], ["Rh", 9.655, 5.624, 13.011], ["Rh", 0.638, 8.217, 13.026], ["Rh", 1.105, 1.084, 13.043], ["Rh", 1.826, 3.677, 13.068], ["Rh", 2.549, 6.26, 13.126], ["Rh", 3.26, 8.849, 13.106], ["Rh", 3.721, 1.711, 13.063], ["Rh", 4.43, 4.309, 13.056], ["Rh", 5.137, 6.899, 13.04], ["Rh", 5.845, 9.479, 13.01], ["Rh", 6.322, 2.337, 12.988], ["Rh", 7.047, 4.944, 12.984], ["Rh", 7.766, 7.556, 12.99], ["Rh", 8.228, 0.433, 13.0], ["Rh", 8.549, 4.534, 10.822], ["Rh", 9.266, 7.13, 10.826], ["Rh", 0.245, 9.722, 10.836], ["Rh", 0.714, 2.585, 10.851], ["Rh", 1.433, 5.179, 10.873], ["Rh", 2.146, 7.765, 10.89], ["Rh", 2.602, 0.627, 10.88], ["Rh", 3.313, 3.227, 10.862], ["Rh", 4.023, 5.821, 10.852], ["Rh", 4.735, 8.413, 10.842], ["Rh", 5.2, 1.276, 10.836], ["Rh", 5.914, 3.874, 10.842], ["Rh", 6.634, 6.472, 10.84], ["Rh", 7.358, 9.072, 10.832], ["Rh", 7.83, 1.937, 10.825], ["Ta", 7.708, 4.515, 17.447], ["Ta", 0.827, 3.333, 17.498], ["Ta", 3.714, 2.425, 17.493], ["Ta", 6.671, 1.653, 17.466], ["Ta", 9.543, 0.415, 17.492], ["Ta", 2.941, 9.258, 17.518], ["Ta", 5.865, 8.402, 17.521], ["Ta", 8.757, 7.319, 17.453], ["Ta", 1.892, 6.32, 17.525], ["Ta", 4.774, 5.373, 17.523], ["N", 8.614, 2.492, 18.053], ["N", 1.753, 1.439, 18.07], ["N", 4.7, 0.576, 18.054], ["N", 7.809, 9.314, 18.046], ["N", 0.972, 8.258, 18.069], ["N", 3.887, 7.332, 18.006], ["N", 6.767, 6.413, 18.062], ["N", 9.666, 5.37, 18.063], ["N", 2.8, 4.365, 18.041], ["N", 5.73, 3.504, 18.07], ["Ta", 8.608, 2.478, 20.199], ["Ta", 1.765, 1.476, 20.216], ["Ta", 4.681, 0.542, 20.212], ["Ta", 7.813, 9.301, 20.193], ["Ta", 0.966, 8.29, 20.206], ["Ta", 3.865, 7.336, 20.211], ["Ta", 6.777, 6.384, 20.197], ["Ta", 9.666, 5.384, 20.197], ["Ta", 2.812, 4.405, 20.215], ["Ta", 5.726, 3.462, 20.21], ["N", 9.533, 0.517, 19.908], ["N", 2.953, 9.276, 19.902], ["N", 5.835, 8.322, 19.925], ["N", 8.737, 7.342, 19.913], ["N", 1.905, 6.353, 19.894], ["N", 4.789, 5.398, 19.926], ["N", 7.693, 4.432, 19.926], ["N", 0.848, 3.43, 19.913], ["N", 3.744, 2.472, 19.929], ["N", 6.643, 1.515, 19.918], ["Ta", 9.541, 0.518, 22.293], ["Ta", 2.936, 9.271, 22.275], ["Ta", 5.85, 8.328, 22.281], ["Ta", 8.732, 7.345, 22.292], ["Ta", 1.889, 6.343, 22.275], ["Ta", 4.805, 5.409, 22.279], ["Ta", 7.689, 4.435, 22.298], ["Ta", 0.842, 3.424, 22.285], ["Ta", 3.74, 2.47, 22.28], ["Ta", 6.653, 1.518, 22.294], ["N", 0.972, 8.296, 22.577], ["N", 3.868, 7.339, 22.561], ["N", 6.767, 6.381, 22.573], ["N", 9.658, 5.384, 22.583], ["N", 2.829, 4.41, 22.589], ["N", 5.711, 3.456, 22.565], ["N", 8.613, 2.476, 22.578], ["N", 1.781, 1.487, 22.597], ["N", 4.664, 0.532, 22.565], ["N", 7.817, 9.299, 22.565], ["Ta", 0.951, 8.2, 24.993], ["Ta", 3.838, 7.291, 24.998], ["Ta", 6.795, 6.519, 25.025], ["Ta", 9.667, 5.281, 24.998], ["Ta", 2.817, 4.392, 24.972], ["Ta", 5.74, 3.536, 24.97], ["Ta", 8.633, 2.453, 25.037], ["Ta", 1.768, 1.454, 24.965], ["Ta", 4.65, 0.506, 24.968], ["Ta", 7.833, 9.381, 25.043], ["N", 1.877, 6.305, 24.421], ["N", 4.824, 5.442, 24.436], ["N", 7.685, 4.448, 24.445], ["N", 0.848, 3.392, 24.421], ["N", 3.762, 2.465, 24.484], ["N", 6.643, 1.547, 24.429], ["N", 9.542, 0.504, 24.428], ["N", 2.924, 9.232, 24.449], ["N", 5.854, 8.37, 24.421], ["N", 8.738, 7.359, 24.437], ["Rh", 6.824, 5.688, 27.297], ["Rh", 6.154, 3.105, 27.265], ["Rh", 5.451, 0.524, 27.243], ["Rh", 4.956, 7.662, 27.202], ["Rh", 4.19, 5.082, 27.11], ["Rh", 3.462, 2.509, 27.015], ["Rh", 3.032, 9.667, 27.049], ["Rh", 2.309, 7.092, 27.174], ["Rh", 1.559, 4.487, 27.197], ["Rh", 0.816, 1.86, 27.216], ["Rh", 0.366, 8.985, 27.234], ["Rh", 9.459, 6.395, 27.211], ["Rh", 8.769, 3.796, 27.234], ["Rh", 8.023, 1.168, 27.248], ["Rh", 7.528, 8.277, 27.268], ["Rh", 6.442, 7.205, 29.502], ["Rh", 5.717, 4.615, 29.48], ["Rh", 5.009, 2.034, 29.45], ["Rh", 4.551, 9.177, 29.434], ["Rh", 3.841, 6.579, 29.427], ["Rh", 3.132, 3.984, 29.384], ["Rh", 2.421, 1.396, 29.364], ["Rh", 1.946, 8.545, 29.422], ["Rh", 1.225, 5.951, 29.447], ["Rh", 0.51, 3.352, 29.464], ["Rh", 9.526, 0.759, 29.478], ["Rh", 9.055, 7.899, 29.484], ["Rh", 8.348, 5.3, 29.49], ["Rh", 7.638, 2.692, 29.5], ["Rh", 6.919, 0.08, 29.506], ["Rh", 6.035, 8.742, 31.648], ["Rh", 5.321, 6.143, 31.653], ["Rh", 4.607, 3.548, 31.647], ["Rh", 3.895, 0.957, 31.637], ["Rh", 3.433, 8.094, 31.628], ["Rh", 2.723, 5.494, 31.609], ["Rh", 2.017, 2.901, 31.6], ["Rh", 1.305, 0.315, 31.616], ["Rh", 0.834, 7.453, 31.638], ["Rh", 0.117, 4.857, 31.654], ["Rh", 9.138, 2.266, 31.663], ["Rh", 8.669, 9.402, 31.667], ["Rh", 7.951, 6.805, 31.664], ["Rh", 7.23, 4.207, 31.657], ["Rh", 6.506, 1.608, 31.649]]}, "run_times": ["r²SCAN relaxation of a bulk crystal, in our DFT code, 2 runs (1 to 2 atoms): 6 s each on 8 vCPUs (AMD EPYC).", "r²SCAN relaxation of the bulk crystals on their common plane lattice, in our DFT code (1 atoms): 111 s on 8 vCPUs (AMD EPYC).", "search for the stack's forms with the learned potentials PET-MAD-XS and PET-MAD, 2 runs (230 atoms): 1,301 to 1,642 s each on 16 vCPUs (AMD EPYC).", "r²SCAN relaxation of the stack, in our DFT code, 4 runs (229 to 230 atoms): 109 to 167 s each on one H200.", "r²SCAN single point of a strained bulk crystal, in our DFT code (1 atoms): 97 s on 8 vCPUs (AMD EPYC).", "r²SCAN single point, in our DFT code, 5 runs (75 to 230 atoms): 90 to 491 s each on one H200.", "r²SCAN relaxation of one of the parted halves, in our DFT code (155 atoms): 79 s on one H100.", "PBEsol relaxation of a bulk crystal, in our DFT code (1 atoms): 5 s on 8 vCPUs (AMD EPYC).", "PBEsol single point, in our DFT code, 3 runs (75 to 230 atoms): 23 to 71 s each on one H200.", "RPBE relaxation of a bulk crystal, in our DFT code (1 atoms): 5 s on 8 vCPUs (AMD EPYC).", "RPBE single point, in our DFT code, 2 runs (155 to 230 atoms): 49 to 83 s each on one H200.", "r²SCAN relaxation of one of the parted halves, in our DFT code, 2 runs (75 atoms): 11 to 17 s each on one H200.", "RPBE single point, in our DFT code (75 atoms): 24 s on one H100.", "r²SCAN transmission in our DFT code, 2 runs (380 atoms): 234 to 257 s each on one H200.", "PBEsol transmission in our DFT code (380 atoms): 356 s on one H200.", "LAK transmission in our DFT code (380 atoms): 274 s on one H200."]}